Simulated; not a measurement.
{"material": "amorphous Hf₀.₉Sc₀.₁O₁.₉₅ on AlGaAs₂", "family": "amorphous insulators on silicon, germanium and other cubic channels", "design": {"channel": "AlGaAs2", "host": "Hf", "guest": "Sc", "share": 0.1, "nitrogen": 0}, "what": "one periodic stack of amorphous Hf₀.₉Sc₀.₁O₁.₉₅ and AlGaAs₂(001), with two interfaces", "formula": "Al24Ga24Hf39Sc4As40O96", "method": "A stack is periodic, with two abrupt interfaces on AlGaAs₂(001), and has no native oxide, interlayer, hydrogen or fixed charge. Both of the channel's faces end in Al and Ga. The insulator has just enough extra anions to take the electrons of the faces' cut bonds. The channel is an unstrained, ordered cell of eight atoms, and not a random alloy. The insulator was melted and quenched between the faces by the learned potential PET-MAD, with every mass set to 25 u, under restraints that keep the channel whole, its back bonds free of anions, the anions apart and the film unpolarised. Then r²SCAN relaxed it for up to about eight steps at one k-point, with the channel's inner planes held, and lined up the two sides by the potentials at their atoms. The insulator's edges are medians over 6 cells of the glass alone, which PET-MAD quenched and r²SCAN relaxed. They are from PBE0 with 1/ε∞ of exact exchange, in one snapshot of PET-MAD's zero-point and 300 K vibrations. The channel's edges are HSE06's at r²SCAN's lattice, with the valence edge raised as spin–orbit coupling raises r²SCAN's. The code is our DFT code, but for the channel's lattice and spin–orbit shift and the glass's ε∞, which are VASP's.", "check_against_measurements": {"summary": "This method failed its check, against internal photoemission from one group on 12 channels and photoemission from seven groups on silicon. Between channels, a change in the insulator's conduction edge over the channel's valence edge was 0.68 eV off (root mean square), where 0.5 was allowed and predicting no change gives 0.70. A change of insulator was 0.69 eV off for electrons, against 0.64, and 0.87 for holes, against 0.92. Without silica, both were about twice as far off as predicting no change. Against internal photoemission, the conduction edges of insulators other than silica lay 0.5 eV too low on silicon, on average, and 0.5 eV too high on germanium. Barriers for holes were 0.7 eV too high on average, and Al₂O₃'s and HfO₂'s on silicon 0.9 to 2.3 eV too high. Nine of the alloy channels weren't compared, SiGe among them. The channel's gap, which the barrier for electrons subtracts, is unchecked, as are the density, the permittivity and the bonds.", "properties": {}}, "caveats": ["The potential feels no long-range field, and it sets where the ions near the interface end up, and so the interface's dipole. Melting eight pairs again in r²SCAN moved their mean barriers by up to 0.7 eV, and the standard errors leave that out.", "A stack has a gap if r²SCAN gives it over 0.3 eV at its one k-point. The others are averaged in, and the mean is unsound if they are the majority.", "By our own rule, a cell is partly crystallised if its cations' strongest Bragg peak is over half a perfect crystal's. Glassy ones have 0.15 to 0.4 of it, and some lie between.", "The hybrid's gaps of these glasses can miss those of real films by about 2 eV either way. Silica's is 9.9 eV against a measured 8.9 (Afanas'ev and Stesmans, 2000)."], "this_stack": {"electron_barrier_ev": 1.392, "hole_barrier_ev": 2.934, "r2scan_gap_at_one_k_point_ev": 1.991}, "mean_of_all_stacks": {"electron_barrier_ev": 1.305, "hole_barrier_ev": 3.021, "percent_with_a_gap": 100.0}, "partly_crystallised": false, "strongest_bragg_peak_of_the_cations": 0.328, "mean_atom_of_the_channel_faces": {"bonds_to_insulator_anions": 2.0, "bonds_to_insulator_cations": 0.125, "bonds_along_the_face": 0.0, "share_with_under_four_bonds": 0.062}, "largest_force_left_ev_angstrom": 0.035, "quench_ps": 13.8, "structure_from_learned_potential": {"lattice_angstrom": [[11.347, 0.0, 0.0], [0.0, 11.347, 0.0], [0.0, 0.0, 30.38]], "sites_fractional": [["Al", 0.0361, 0.0326, 0.4656], ["Ga", 0.2377, 0.2522, 0.4612], ["Al", 0.9721, 0.5531, 0.4888], ["Ga", 0.2376, 0.7167, 0.4794], ["Al", 0.5226, 0.0067, 0.4613], ["Ga", 0.7308, 0.2178, 0.4585], ["Al", 0.4289, 0.4474, 0.4818], ["Ga", 0.7627, 0.7746, 0.4474], ["As", 0.1038, 0.3857, 0.4244], ["As", 0.3796, 0.1278, 0.4205], ["As", 0.1339, 0.871, 0.4244], ["As", 0.3658, 0.6063, 0.4269], ["As", 0.6055, 0.3711, 0.4281], ["As", 0.8839, 0.1205, 0.416], ["As", 0.6137, 0.8746, 0.4092], ["As", 0.874, 0.6139, 0.4193], ["Al", 0.0049, 0.2563, 0.3731], ["Ga", 0.2504, 0.9986, 0.3753], ["Al", 0.0049, 0.751, 0.3753], ["Ga", 0.2395, 0.4923, 0.376], ["Al", 0.4997, 0.2509, 0.3736], ["Ga", 0.7536, 0.0005, 0.3698], ["Al", 0.4854, 0.7341, 0.3737], ["Ga", 0.7394, 0.4913, 0.3757], ["As", 0.1246, 0.125, 0.3268], ["As", 0.3754, 0.375, 0.3268], ["As", 0.1246, 0.625, 0.3268], ["As", 0.3754, 0.875, 0.3268], ["As", 0.6246, 0.125, 0.3268], ["As", 0.8754, 0.375, 0.3268], ["As", 0.6246, 0.625, 0.3268], ["As", 0.8754, 0.875, 0.3268], ["Al", 0.0, 0.0, 0.2801], ["Ga", 0.25, 0.25, 0.2801], ["Al", 0.0, 0.5, 0.2801], ["Ga", 0.25, 0.75, 0.2801], ["Al", 0.5, 0.0, 0.2801], ["Ga", 0.75, 0.25, 0.2801], ["Al", 0.5, 0.5, 0.2801], ["Ga", 0.75, 0.75, 0.2801], ["As", 0.1246, 0.375, 0.2334], ["As", 0.3754, 0.125, 0.2334], ["As", 0.1246, 0.875, 0.2334], ["As", 0.3754, 0.625, 0.2334], ["As", 0.6246, 0.375, 0.2334], ["As", 0.8754, 0.125, 0.2334], ["As", 0.6246, 0.875, 0.2334], ["As", 0.8754, 0.625, 0.2334], ["Al", 0.0, 0.25, 0.1868], ["Ga", 0.25, 0.0, 0.1868], ["Al", 0.0, 0.75, 0.1868], ["Ga", 0.25, 0.5, 0.1868], ["Al", 0.5, 0.25, 0.1868], ["Ga", 0.75, 0.0, 0.1868], ["Al", 0.5, 0.75, 0.1868], ["Ga", 0.75, 0.5, 0.1868], ["As", 0.1246, 0.125, 0.1401], ["As", 0.3754, 0.375, 0.1401], ["As", 0.1246, 0.625, 0.1401], ["As", 0.3754, 0.875, 0.1401], ["As", 0.6246, 0.125, 0.1401], ["As", 0.8754, 0.375, 0.1401], ["As", 0.6246, 0.625, 0.1401], ["As", 0.8754, 0.875, 0.1401], ["Al", 0.0048, 0.9968, 0.0911], ["Ga", 0.2561, 0.2451, 0.0883], ["Al", 0.0061, 0.4946, 0.095], ["Ga", 0.2497, 0.7527, 0.0925], ["Al", 0.4956, 0.0048, 0.0912], ["Ga", 0.7511, 0.2478, 0.0935], ["Al", 0.5011, 0.4952, 0.0933], ["Ga", 0.7511, 0.7501, 0.0942], ["As", 0.1301, 0.3798, 0.0443], ["As", 0.3823, 0.1203, 0.0347], ["As", 0.1294, 0.8746, 0.0411], ["As", 0.3805, 0.6257, 0.0482], ["As", 0.6189, 0.3651, 0.0462], ["As", 0.8811, 0.1279, 0.0467], ["As", 0.6293, 0.8812, 0.0475], ["As", 0.8786, 0.6202, 0.0517], ["Al", 0.9897, 0.2673, 0.9988], ["Ga", 0.2813, 0.9605, 0.9874], ["Al", 0.0087, 0.7261, 0.0022], ["Ga", 0.2257, 0.5394, 0.0017], ["Al", 0.5255, 0.2425, 0.9863], ["Ga", 0.7338, 0.0272, 0.0024], ["Al", 0.5031, 0.7597, 0.0033], ["Ga", 0.7714, 0.4752, 0.0098], ["Hf", 0.9196, 0.2865, 0.5567], ["O", 0.3341, 0.5405, 0.7888], ["O", 0.5571, 0.6886, 0.9557], ["O", 0.7724, 0.5372, 0.7241], ["O", 0.7862, 0.1393, 0.8293], ["O", 0.6061, 0.4886, 0.7822], ["O", 0.2917, 0.2553, 0.8931], ["O", 0.8939, 0.8771, 0.8062], ["Hf", 0.659, 0.6669, 0.7414], ["O", 0.2507, 0.9975, 0.928], ["Hf", 0.9311, 0.039, 0.8372], ["O", 0.4671, 0.8582, 0.727], ["O", 0.4125, 0.3647, 0.7151], ["O", 0.4639, 0.3427, 0.9488], ["O", 0.8309, 0.8634, 0.4901], ["Hf", 0.4281, 0.1991, 0.8524], ["O", 0.2265, 0.3105, 0.6474], ["O", 0.2291, 0.7467, 0.8934], ["O", 0.8074, 0.2154, 0.5128], ["O", 0.9736, 0.0208, 0.6826], ["O", 0.3307, 0.8554, 0.8002], ["O", 0.9865, 0.9604, 0.8919], ["Sc", 0.9223, 0.9205, 0.7397], ["Hf", 0.1413, 0.9613, 0.6782], ["O", 0.9844, 0.7086, 0.8709], ["Hf", 0.6917, 0.8377, 0.8187], ["O", 0.3081, 0.6985, 0.538], ["O", 0.1466, 0.4955, 0.7218], ["O", 0.1381, 0.7979, 0.6543], ["O", 0.9718, 0.4285, 0.5234], ["Hf", 0.6426, 0.5994, 0.9044], ["O", 0.4456, 0.2219, 0.6506], ["Hf", 0.3015, 0.218, 0.6984], ["O", 0.3794, 0.8258, 0.9767], ["O", 0.6578, 0.3867, 0.6577], ["O", 0.9274, 0.3414, 0.6894], ["O", 0.0063, 0.0732, 0.7742], ["O", 0.3867, 0.4238, 0.595], ["O", 0.5557, 0.7346, 0.797], ["O", 0.8259, 0.2266, 0.9074], ["Hf", 0.9068, 0.9908, 0.6218], ["O", 0.7748, 0.968, 0.9477], ["O", 0.8021, 0.0875, 0.736], ["O", 0.7333, 0.5102, 0.9497], ["O", 0.495, 0.5718, 0.641], ["O", 0.9122, 0.7702, 0.9628], ["O", 0.6803, 0.904, 0.5592], ["O", 0.5228, 0.0625, 0.5682], ["O", 0.9976, 0.5662, 0.662], ["O", 0.2844, 0.0588, 0.6658], ["Hf", 0.7127, 0.0973, 0.9055], ["Hf", 0.9346, 0.2236, 0.7406], ["O", 0.1928, 0.498, 0.8593], ["O", 0.7175, 0.8478, 0.7464], ["O", 0.8821, 0.8468, 0.5844], ["Hf", 0.3624, 0.4196, 0.9043], ["O", 0.6341, 0.7443, 0.6751], ["O", 0.4931, 0.6211, 0.7251], ["Hf", 0.3811, 0.7035, 0.771], ["O", 0.302, 0.0984, 0.7492], ["O", 0.1068, 0.8802, 0.733], ["Hf", 0.1489, 0.4692, 0.7939], ["Hf", 0.0845, 0.4109, 0.6694], ["O", 0.5578, 0.0715, 0.7273], ["O", 0.5589, 0.7284, 0.5806], ["O", 0.4976, 0.5253, 0.5222], ["Hf", 0.413, 0.0753, 0.6167], ["Hf", 0.7826, 0.0212, 0.5261], ["O", 0.8788, 0.3676, 0.9834], ["O", 0.087, 0.9865, 0.6082], ["O", 0.0892, 0.1316, 0.8487], ["O", 0.8767, 0.3939, 0.6055], ["Hf", 0.4287, 0.9892, 0.7728], ["Hf", 0.7796, 0.4694, 0.7967], ["Sc", 0.9617, 0.5572, 0.5861], ["Hf", 0.8069, 0.4744, 0.6632], ["O", 0.8434, 0.1132, 0.5841], ["O", 0.795, 0.6173, 0.6199], ["Hf", 0.7174, 0.7733, 0.6107], ["O", 0.7614, 0.9527, 0.8668], ["O", 0.4714, 0.5736, 0.8898], ["Hf", 0.848, 0.3964, 0.9162], ["Hf", 0.4502, 0.4072, 0.7812], ["O", 0.0673, 0.2047, 0.957], ["Hf", 0.6756, 0.1451, 0.7778], ["O", 0.6381, 0.1418, 0.9703], ["O", 0.2706, 0.3181, 0.791], ["O", 0.7758, 0.6635, 0.7978], ["O", 0.335, 0.7072, 0.6201], ["O", 0.46, 0.9031, 0.4955], ["O", 0.1458, 0.8767, 0.531], ["Hf", 0.4431, 0.7278, 0.672], ["Sc", 0.2929, 0.904, 0.8667], ["O", 0.2915, 0.7114, 0.7125], ["Hf", 0.9786, 0.7958, 0.528], ["O", 0.0815, 0.667, 0.4883], ["O", 0.9574, 0.515, 0.8023], ["O", 0.997, 0.4698, 0.9086], ["Hf", 0.8678, 0.8407, 0.9084], ["O", 0.1262, 0.2174, 0.7172], ["O", 0.2821, 0.5458, 0.9416], ["O", 0.8882, 0.639, 0.5285], ["O", 0.5005, 0.916, 0.6427], ["O", 0.3255, 0.0674, 0.8304], ["O", 0.9706, 0.0082, 0.5188], ["Hf", 0.1639, 0.0549, 0.5523], ["Hf", 0.4971, 0.8931, 0.5567], ["Hf", 0.1086, 0.6043, 0.9032], ["O", 0.7456, 0.4713, 0.8644], ["O", 0.1145, 0.451, 0.6001], ["O", 0.3192, 0.94, 0.5805], ["O", 0.4495, 0.3777, 0.8486], ["O", 0.5519, 0.1328, 0.8863], ["O", 0.1559, 0.1186, 0.4872], ["Hf", 0.2374, 0.3357, 0.5793], ["O", 0.0627, 0.7, 0.5774], ["Hf", 0.1676, 0.1722, 0.7899], ["O", 0.7601, 0.922, 0.6514], ["Hf", 0.6226, 0.932, 0.696], ["O", 0.0807, 0.2199, 0.5651], ["Hf", 0.2069, 0.7915, 0.5886], ["Sc", 0.1566, 0.1405, 0.9108], ["Hf", 0.1043, 0.6864, 0.7109], ["O", 0.5905, 0.9889, 0.8053], ["O", 0.1278, 0.6578, 0.7813], ["O", 0.2938, 0.1639, 0.5755], ["Hf", 0.96, 0.6942, 0.8028], ["Hf", 0.4887, 0.3991, 0.6551], ["O", 0.6533, 0.0745, 0.4815], ["O", 0.3131, 0.3539, 0.5044], ["O", 0.7862, 0.3052, 0.7681], ["O", 0.4411, 0.8387, 0.8836], ["Hf", 0.3879, 0.7132, 0.9214], ["O", 0.0416, 0.308, 0.7861], ["O", 0.722, 0.7388, 0.8798], ["O", 0.1049, 0.6303, 0.9747], ["O", 0.5158, 0.2277, 0.7922], ["Hf", 0.4329, 0.5973, 0.5751], ["O", 0.9436, 0.7361, 0.7352]]}, "structure_after_r2scan": {"lattice_angstrom": [[11.347, 0.0, 0.0], [0.0, 11.347, 0.0], [0.0, 0.0, 30.38]], "sites_fractional": [["Al", 0.0344, 0.0443, 0.4667], ["Ga", 0.2395, 0.26, 0.4628], ["Al", 0.9676, 0.5713, 0.4893], ["Ga", 0.2359, 0.7249, 0.48], ["Al", 0.5211, 0.0128, 0.4598], ["Ga", 0.729, 0.2247, 0.4564], ["Al", 0.4294, 0.4557, 0.4839], ["Ga", 0.7614, 0.7817, 0.4496], ["As", 0.104, 0.3888, 0.4247], ["As", 0.3777, 0.1344, 0.4207], ["As", 0.134, 0.8784, 0.4267], ["As", 0.3629, 0.6095, 0.4281], ["As", 0.6042, 0.3777, 0.4281], ["As", 0.8826, 0.1246, 0.4155], ["As", 0.6128, 0.8767, 0.4097], ["As", 0.8727, 0.623, 0.4195], ["Al", 0.0065, 0.2581, 0.373], ["Ga", 0.2516, 0.0014, 0.3755], ["Al", 0.0071, 0.7555, 0.3757], ["Ga", 0.2403, 0.4934, 0.376], ["Al", 0.5009, 0.2538, 0.3735], ["Ga", 0.7543, 0.0007, 0.37], ["Al", 0.4854, 0.7342, 0.3743], ["Ga", 0.7407, 0.4943, 0.3757], ["As", 0.1246, 0.125, 0.3268], ["As", 0.3754, 0.375, 0.3268], ["As", 0.1246, 0.625, 0.3268], ["As", 0.3754, 0.875, 0.3268], ["As", 0.6246, 0.125, 0.3268], ["As", 0.8754, 0.375, 0.3268], ["As", 0.6246, 0.625, 0.3268], ["As", 0.8754, 0.875, 0.3268], ["Al", 0.0, 0.0, 0.2801], ["Ga", 0.25, 0.25, 0.2801], ["Al", 0.0, 0.5, 0.2801], ["Ga", 0.25, 0.75, 0.2801], ["Al", 0.5, 0.0, 0.2801], ["Ga", 0.75, 0.25, 0.2801], ["Al", 0.5, 0.5, 0.2801], ["Ga", 0.75, 0.75, 0.2801], ["As", 0.1246, 0.375, 0.2334], ["As", 0.3754, 0.125, 0.2334], ["As", 0.1246, 0.875, 0.2334], ["As", 0.3754, 0.625, 0.2334], ["As", 0.6246, 0.375, 0.2334], ["As", 0.8754, 0.125, 0.2334], ["As", 0.6246, 0.875, 0.2334], ["As", 0.8754, 0.625, 0.2334], ["Al", 0.0, 0.25, 0.1868], ["Ga", 0.25, 0.0, 0.1868], ["Al", 0.0, 0.75, 0.1868], ["Ga", 0.25, 0.5, 0.1868], ["Al", 0.5, 0.25, 0.1868], ["Ga", 0.75, 0.0, 0.1868], ["Al", 0.5, 0.75, 0.1868], ["Ga", 0.75, 0.5, 0.1868], ["As", 0.1246, 0.125, 0.1401], ["As", 0.3754, 0.375, 0.1401], ["As", 0.1246, 0.625, 0.1401], ["As", 0.3754, 0.875, 0.1401], ["As", 0.6246, 0.125, 0.1401], ["As", 0.8754, 0.375, 0.1401], ["As", 0.6246, 0.625, 0.1401], ["As", 0.8754, 0.875, 0.1401], ["Al", 0.0052, 0.9972, 0.0917], ["Ga", 0.2545, 0.2463, 0.089], ["Al", 0.0038, 0.4969, 0.0943], ["Ga", 0.2495, 0.753, 0.0924], ["Al", 0.4946, 0.0053, 0.0917], ["Ga", 0.7523, 0.248, 0.0947], ["Al", 0.4995, 0.4975, 0.0937], ["Ga", 0.7505, 0.7501, 0.095], ["As", 0.1282, 0.3801, 0.0439], ["As", 0.3791, 0.1205, 0.0358], ["As", 0.1292, 0.876, 0.0414], ["As", 0.3795, 0.6262, 0.0473], ["As", 0.6218, 0.3677, 0.0485], ["As", 0.8832, 0.1301, 0.0479], ["As", 0.6293, 0.8813, 0.0489], ["As", 0.876, 0.6233, 0.0504], ["Al", 0.9863, 0.2688, 0.9986], ["Ga", 0.2786, 0.9624, 0.9872], ["Al", 0.0082, 0.7299, 0.002], ["Ga", 0.2218, 0.5404, 0.0015], ["Al", 0.5291, 0.2408, 0.9926], ["Ga", 0.7377, 0.0253, 0.0056], ["Al", 0.5022, 0.7641, 0.0039], ["Ga", 0.7698, 0.4763, 0.0093], ["Hf", 0.9106, 0.3029, 0.5549], ["O", 0.3278, 0.5568, 0.7889], ["O", 0.5597, 0.6969, 0.9563], ["O", 0.7613, 0.5487, 0.7235], ["O", 0.7693, 0.1565, 0.8273], ["O", 0.596, 0.4909, 0.7847], ["O", 0.2893, 0.2588, 0.8992], ["O", 0.883, 0.8931, 0.8084], ["Hf", 0.6558, 0.6847, 0.7408], ["O", 0.2471, 0.0008, 0.9284], ["Hf", 0.917, 0.065, 0.8388], ["O", 0.4695, 0.8734, 0.7302], ["O", 0.4116, 0.3767, 0.7178], ["O", 0.4755, 0.3431, 0.9545], ["O", 0.8277, 0.8767, 0.4912], ["Hf", 0.4213, 0.2009, 0.8571], ["O", 0.2159, 0.3279, 0.6522], ["O", 0.2275, 0.7509, 0.8962], ["O", 0.8036, 0.2269, 0.5109], ["O", 0.9483, 0.0568, 0.6859], ["O", 0.3249, 0.8653, 0.8014], ["O", 0.988, 0.9809, 0.8911], ["Sc", 0.9025, 0.9373, 0.7415], ["Hf", 0.1254, 0.0098, 0.6817], ["O", 0.98, 0.7236, 0.8696], ["Hf", 0.6862, 0.8532, 0.8204], ["O", 0.3027, 0.7133, 0.5398], ["O", 0.1355, 0.5333, 0.718], ["O", 0.1316, 0.8354, 0.6566], ["O", 0.9648, 0.4461, 0.523], ["Hf", 0.646, 0.6097, 0.9048], ["O", 0.4377, 0.2393, 0.6511], ["Hf", 0.3037, 0.2304, 0.6997], ["O", 0.3782, 0.8286, 0.977], ["O", 0.6487, 0.3968, 0.6574], ["O", 0.923, 0.3529, 0.6849], ["O", 0.9779, 0.0919, 0.7752], ["O", 0.377, 0.4413, 0.598], ["O", 0.5541, 0.7452, 0.7983], ["O", 0.8283, 0.2265, 0.9052], ["Hf", 0.8942, 0.0139, 0.6231], ["O", 0.7776, 0.9721, 0.9501], ["O", 0.7687, 0.0864, 0.7327], ["O", 0.7307, 0.5137, 0.9494], ["O", 0.4934, 0.5893, 0.6421], ["O", 0.923, 0.7769, 0.9595], ["O", 0.6715, 0.9199, 0.5595], ["O", 0.5127, 0.0777, 0.5677], ["O", 0.9685, 0.5754, 0.6562], ["O", 0.2877, 0.0699, 0.6694], ["Hf", 0.7068, 0.1045, 0.9107], ["Hf", 0.9166, 0.225, 0.7319], ["O", 0.1621, 0.5227, 0.8531], ["O", 0.7148, 0.8616, 0.7487], ["O", 0.8761, 0.8693, 0.5855], ["Hf", 0.3731, 0.4162, 0.912], ["O", 0.6315, 0.7645, 0.6768], ["O", 0.4906, 0.638, 0.7249], ["Hf", 0.3836, 0.7182, 0.7724], ["O", 0.2965, 0.1212, 0.7544], ["O", 0.0954, 0.9122, 0.7343], ["Hf", 0.1369, 0.4922, 0.7893], ["Hf", 0.0736, 0.4397, 0.6679], ["O", 0.5355, 0.0927, 0.7279], ["O", 0.5467, 0.7484, 0.5833], ["O", 0.4932, 0.5364, 0.5248], ["Hf", 0.4112, 0.0876, 0.6187], ["Hf", 0.7768, 0.0343, 0.5259], ["O", 0.8724, 0.3655, 0.9826], ["O", 0.0738, 0.028, 0.6135], ["O", 0.0765, 0.1601, 0.8465], ["O", 0.859, 0.4097, 0.6021], ["Hf", 0.4197, 0.005, 0.7751], ["Hf", 0.7716, 0.4795, 0.794], ["Sc", 0.949, 0.572, 0.5847], ["Hf", 0.7965, 0.4908, 0.6604], ["O", 0.8324, 0.1313, 0.5839], ["O", 0.7768, 0.6345, 0.618], ["Hf", 0.7074, 0.794, 0.6119], ["O", 0.7575, 0.9709, 0.869], ["O", 0.4762, 0.5719, 0.8937], ["Hf", 0.8439, 0.4, 0.9154], ["Hf", 0.4371, 0.4165, 0.7849], ["O", 0.0627, 0.2049, 0.9568], ["Hf", 0.6603, 0.165, 0.7772], ["O", 0.6414, 0.1423, 0.9754], ["O", 0.2506, 0.3389, 0.7869], ["O", 0.7693, 0.6731, 0.7973], ["O", 0.3245, 0.7159, 0.6238], ["O", 0.4541, 0.9136, 0.4947], ["O", 0.1365, 0.8962, 0.5377], ["Hf", 0.4412, 0.7483, 0.6727], ["Sc", 0.293, 0.905, 0.8684], ["O", 0.2911, 0.7384, 0.7147], ["Hf", 0.974, 0.8128, 0.5303], ["O", 0.0799, 0.6809, 0.4917], ["O", 0.9499, 0.5299, 0.7982], ["O", 0.9888, 0.48, 0.9108], ["Hf", 0.8716, 0.8551, 0.9075], ["O", 0.1192, 0.1887, 0.7141], ["O", 0.2779, 0.5431, 0.9409], ["O", 0.8817, 0.6575, 0.5282], ["O", 0.4995, 0.9349, 0.6459], ["O", 0.327, 0.0673, 0.8358], ["O", 0.9656, 0.0248, 0.5195], ["Hf", 0.1546, 0.0741, 0.5551], ["Hf", 0.4873, 0.9085, 0.5559], ["Hf", 0.0986, 0.6165, 0.9023], ["O", 0.7459, 0.4799, 0.8634], ["O", 0.1072, 0.4675, 0.6007], ["O", 0.3155, 0.9519, 0.5839], ["O", 0.4324, 0.3822, 0.8513], ["O", 0.5466, 0.1417, 0.892], ["O", 0.1555, 0.128, 0.4889], ["Hf", 0.2308, 0.3489, 0.5828], ["O", 0.0537, 0.716, 0.581], ["Hf", 0.1462, 0.1932, 0.7859], ["O", 0.7521, 0.9407, 0.6529], ["Hf", 0.6208, 0.9558, 0.7004], ["O", 0.0744, 0.2417, 0.5641], ["Hf", 0.2, 0.8048, 0.5926], ["Sc", 0.1455, 0.1396, 0.9095], ["Hf", 0.1082, 0.7301, 0.7138], ["O", 0.5832, 0.0008, 0.8057], ["O", 0.1201, 0.685, 0.7815], ["O", 0.2844, 0.1777, 0.5803], ["Hf", 0.9507, 0.7091, 0.8022], ["Hf", 0.4819, 0.4174, 0.6573], ["O", 0.6496, 0.0835, 0.4806], ["O", 0.3143, 0.3609, 0.5056], ["O", 0.7756, 0.313, 0.7629], ["O", 0.4413, 0.8342, 0.8838], ["Hf", 0.3866, 0.7123, 0.9229], ["O", 0.0279, 0.3237, 0.7724], ["O", 0.7236, 0.7526, 0.8803], ["O", 0.1046, 0.633, 0.9758], ["O", 0.4997, 0.2347, 0.796], ["Hf", 0.4266, 0.612, 0.5767], ["O", 0.9368, 0.7581, 0.7351]]}, "definitions": "The barrier for holes is the channel's valence edge less the insulator's, and that for electrons is the insulator's conduction edge less the channel's. By our own rule, the glass's valence edge passes over one filled level for every 20 anions, which in oxides usually puts it 0.2 to 0.7 eV under the highest, and with nitrogen can put it further. Its conduction edge passes over up to as many empty levels that are spread over fewer than ten atoms.", "run_times": ["r²SCAN and HSE06 on the channel's crystal in our DFT code (8 atoms): 41 s on 16 vCPUs (AMD EPYC).", "melt, quench and vibrations of the glass with PET-MAD, 6 runs (106 atoms): 2,211 to 2,326 s each on 4 vCPUs (AMD EPYC).", "r²SCAN relaxation of the glass in our DFT code, 6 runs (106 atoms): 157 to 809 s each on 16 vCPUs (AMD EPYC, Intel Xeon).", "levels of the glass in our DFT code, once with HSE06 and twice with dielectric-dependent PBE0, 6 runs (106 atoms): 526 to 819 s each on 16 vCPUs (AMD EPYC, Intel Xeon).", "melt and quench of the insulator on the channel with PET-MAD, 10 runs (227 atoms): 1,003 to 1,336 s each on 16 vCPUs (AMD EPYC).", "r²SCAN relaxation of the stack in our DFT code, 10 runs (227 atoms): 254 to 584 s each on 16 vCPUs (Intel Xeon)."]}